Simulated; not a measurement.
{"formula": "Pa2SBr2", "space_group": "R-3m", "property": "magnetic ground state among collinear orders", "method": {"name": "r²SCAN+rVV10", "program": "dft", "known_error": "On compounds of Ce, Yb and the actinides in our tests, it told rightly whether a magnet has a net moment or is an antiferromagnet in 29 of 41, and gave moments to 30 of 43 that have no magnetic order. Its competing phases and elements may have used any of our builds. Put on one zero, their energies agreed within 0.13 meV per atom in nine of ten, but about one magnetic run in fifty ended in another state."}, "notes": ["The moments are spins alone, and a site's is that within a sphere whose radius is about 0.4 of its atom's shortest bond.", "The values with spin–orbit coupling rest on a further run, with no atom moved and the spins started along c. All the others leave it out.", "Few compounds of Pa have been made, so a missing competing phase is likelier than usual.", "A partly filled 5f shell has several states in r²SCAN, and a calculation can end in one that is up to 0.1 eV per atom above the lowest, with another gap and another ranking of the magnetic orders. In our tests, r²SCAN's volumes for metals with moments on uranium, plutonium or americium ran from 6% too small to 15% too large.", "The fillings of the 5f orbitals in these states weren't compared, so some of the difference between them may not be a coupling of the spins.", "DFT can miss strong correlation in the 5f bands of protactinium, so the real states at the Fermi level may be quite different.", "Without a U, r²SCAN+rVV10 can turn an insulating oxide or halide with moments into a metal.", "r²SCAN+rVV10 can give a metal moments that are too large, or that the real one lacks, and can choose the wrong order."], "caution": "Some of these results are doubtful; see the notes after them.", "structure": {"cell": {"a": 3.95, "c": 29.469}, "sites": [["Pa", "6c", 0, 0, 0.3821], ["S", "3a", 0, 0, 0], ["Br", "6c", 0, 0, 0.2189]], "relaxed_in": "r²SCAN+rVV10", "starting_structure": "a calculated one from the Alexandria database"}, "values": {"magnetic_order": "antiferromagnetic", "kind_of_order_is_decided_in_this_method": true, "net_moment_μB_per_formula_unit": 0.0, "site_moments_μB": {"Pa": [0.96, -0.96]}, "with_spin_orbit": {"sizes_of_spin_moments_μB": {"Pa": 0.82}}, "without_it_on_the_same_k_points": {"sizes_of_spin_moments_μB": {"Pa": 0.96}}, "list_of_orders": [{"order": "spins opposed in all of the Pa–Pa pairs at 3.67 Å, all at 5.39 Å and none at 6.95 Å", "energy_meV_per_magnetic_atom": -92}, {"order": "the ground state's order (spins opposed in all of the Pa–Pa pairs at 3.67 Å, all at 5.39 Å and all at 6.95 Å)", "energy_meV_per_magnetic_atom": -92}, {"order": "spins opposed in 1/3 of the Pa–Pa pairs at 3.67 Å, all at 5.39 Å and all at 6.95 Å (0.7 μB on Pa)", "energy_meV_per_magnetic_atom": -20}, {"order": "parallel spins (0.5 μB on Pa)", "energy_meV_per_magnetic_atom": 0}]}, "ground_state": {"method": "r²SCAN+rVV10", "program": "dft", "energy_above_hull_meV_per_atom": 34}, "notes_on_the_results": {"notes": ["By their coarse meshes of k-points, the list's energies can be several meV off.", "The moments on protactinium are the spins alone, without the orbital moment, which opposes the spin and is usually as large or larger. The real moments on protactinium, and their order, may be quite different, and in many such metals they vanish.", "Spins are opposed in all of the Pa–Pa pairs at 3.67 Å and in none at 3.95 Å. The spins form alternating (001) layers, 2.9 to 6.9 Å apart. The pairs that S bridges at over 140° are Pa–S–Pa at 5.39 Å (180°), all opposed.", "No state is clearly lower than this one, of those found from 20 collinear starts. The list's distances and energies, per Pa, are from rougher runs with fewer k-points, on one structure close to the final one. With the two compared states relaxed and with the full k-points, this state lies 82 meV per Pa below parallel spins. The list leaves out further states, from +0.5 up.", "Spin–orbit coupling takes the ground state's density of states at the Fermi level from 0.16 to 0.09 per eV per atom."]}}